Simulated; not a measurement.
{"formula": "C13H16F3NO", "space_group": "P-1", "property": "refractive index and optical absorption", "method": {"name": "r²SCAN+rVV10 by independent particles, moved to HSE06's gap, without excitons, local fields, phonons or spin–orbit coupling", "program": "dft", "known_error": "In our tests on three crystals of molecules or rare-gas atoms the refractive index was 6 to 9% too high, partly because their relaxed cells are denser than the measured ones."}, "notes": ["Local fields, which are strong in a molecule or a molecular ion, would lower the index most along its bonds, and can halve the birefringence, though they hardly changed a carbonate's.", "The onsets rest on HSE06's gap, which is too narrow in such crystals, and leave out excitons, which lower a real edge and so take back much of that error, or reverse it. In our two tests, that gap lay 0.3 and 0.4 eV above the measured edge of absorption.", "Coordinates of k are in the reciprocal axes of the conventional cell.", "The remaining notes are on the crystal's structure and ground state.", "In a crystal of molecules, the gap in r²SCAN+rVV10 was typically 35 to 45% narrower than by G₀W₀ in our tests."], "values": {"refractive_index_at_long_wavelengths": 1.62, "electronic_permittivity": 2.64, "refractive_index_at_589_nm": 1.65, "refractive_index_at_589_nm_by_polarisation": {"at 45° from a": 1.52, "another way at 45° from a": 1.69, "at 34° from c": 1.74}, "birefringence_at_long_wavelengths": 0.193, "birefringence_at_589_nm": 0.22, "abbe_number": 31, "onset_of_direct_absorption_at_1_per_μm_eV": 4.96, "onset_above_band_gap_eV": 0.01, "onset_of_direct_absorption_at_10_per_μm_eV": 5.0, "direct_absorption_at_589_nm_per_μm": 0, "efficiency_of_an_ideal_solar_cell_0.5_μm_thick_by_direct_absorption_percent": 0.0}, "structure": {"cell": {"a": 4.705, "b": 11.365, "c": 12.528, "alpha": 101.86, "beta": 99.71, "gamma": 102.66}, "sites": [["C", "2i", 0.0865, 0.3963, 0.1921], ["C", "2i", 0.1046, 0.6892, 0.5303], ["C", "2i", 0.1334, 0.8574, 0.424], ["C", "2i", 0.1673, 0.3199, 0.0949], ["C", "2i", 0.1704, 0.0287, 0.3221], ["C", "2i", 0.1919, 0.1991, 0.0941], ["C", "2i", 0.1896, 0.7315, 0.4296], ["C", "2i", 0.2367, 0.3727, 0.0087], ["C", "2i", 0.2391, 0.905, 0.3286], ["C", "2i", 0.2895, 0.134, 0.0067], ["C", "2i", 0.2879, 0.0803, 0.2317], ["C", "2i", 0.3368, 0.3077, 0.9226], ["C", "2i", 0.3646, 0.1884, 0.9222], ["H", "2i", 0.0688, 0.9792, 0.6894], ["H", "2i", 0.0821, 0.8556, 0.7997], ["H", "2i", 0.1063, 0.1498, 0.5847], ["H", "2i", 0.1358, 0.327, 0.4746], ["H", "2i", 0.0657, 0.6618, 0.3523], ["H", "2i", 0.1632, 0.6027, 0.5367], ["H", "2i", 0.2188, 0.7595, 0.6082], ["H", "2i", 0.1338, 0.8356, 0.2491], ["H", "2i", 0.2445, 0.9263, 0.5037], ["H", "2i", 0.2165, 0.4659, 0.0099], ["H", "2i", 0.2791, 0.0988, 0.4013], ["H", "2i", 0.3047, 0.0402, 0.0053], ["H", "2i", 0.3914, 0.35, 0.8561], ["H", "2i", 0.4406, 0.1355, 0.8557], ["H", "2i", 0.4265, 0.737, 0.4321], ["H", "2i", 0.4801, 0.9161, 0.3393], ["O", "2i", 0.4733, 0.9319, 0.7906], ["N", "2i", 0.1192, 0.144, 0.1804], ["F", "2i", 0.0535, 0.5064, 0.1746], ["F", "2i", 0.1719, 0.6611, 0.7859], ["F", "2i", 0.2982, 0.4234, 0.2873]], "relaxed_in": "r²SCAN+rVV10", "starting_structure": "a measured one from the Crystallography Open Database"}, "ground_state": {"method": "r²SCAN+rVV10", "program": "dft", "energy_above_hull_meV_per_atom": 184, "magnetic_order": "none"}, "notes_on_the_results": {"notes": ["Every transition is moved up by 0.83 eV, which makes the least direct gap 4.96 eV, as in HSE06. That is also its band gap, to within 0.02 eV.", "The transition across r²SCAN+rVV10's least direct gap, at the zone-boundary point k = (0, 0.5, 0), is forbidden or nearly so: its Kane energy 2|p|²/m is under 0.01 eV. The first transition at that point whose mean Kane energy is 1 eV or more lies 0.04 eV higher. But absorption is strong just above that gap, so the transition across the least direct gap doesn't describe the edge.", "Some polarisation reaches 1 per μm at 4.96 eV, and at 5.76 eV all of them do, a spread of 0.80 eV. The first polarisation lies at 29° from c and the last nearly perpendicular to the bc plane, 87° apart.", "Up to 12 eV, the mean ε₂, smoothed by 0.1 eV, has peaks of 2.7 at 5.2 eV, 2.3 at 5.9 eV, 1.8 at 6.5 eV and 0.69 at 8.0 eV.", "The remaining notes are on the crystal's structure and ground state.", "Its volume ends 6% smaller than in the measured structure from which it began. The calculation leaves out thermal and zero-point expansion."]}, "run_times": {"this_property": ["HSE06 single point with band energies (68 atoms, 12 k-points, bands at 4 k-points): 33 s on 32 vCPUs (AMD EPYC).", "r²SCAN+rVV10 single point with independent-particle optics (68 atoms, 30 k-points, 257 bands, k·p interpolation between the k-points): 50 s on 16 vCPUs (AMD EPYC).", "r²SCAN+rVV10 single point with independent-particle optics (68 atoms, 30 k-points, 1 k-point for the optics, 100 empty bands): 45 s on 16 vCPUs (Intel Xeon).", "Together these used 43 vCPU-minutes."]}}